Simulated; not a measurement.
{"formula": "LaCu4P3", "space_group": "P4/nmm", "property": "orbital make-up of the electronic states", "method": {"name": "r²SCAN, with Löwdin's projections of the states", "program": "our DFT code", "known_error": "In our tests on 61 crystals, our DFT code and VASP agreed within 0.05 eV on a centre and 1 point on a share nine times in ten, but another choice of orbitals often changes a share by 10 to 60% of itself, and typically moves a centre by 0.1 eV, or by 0.3 for an early metal's d and 0.7 for a metal's p."}, "notes": ["Our DFT code projects the states on free atoms' orbitals, made orthogonal by Löwdin's method, and our own script averages over energy, so counts and shares are approximate.", "A shell's centre is the mean energy of the middle 80% of its filled states, over all its element's atoms, and its marks are the means around their 10% and 90% points. Its count includes its share of the bonds, so a formally empty shell has one too.", "Energies are from the Fermi level, and states are counted down to −12 eV, or −17 for La 5d and P 3p. A shell may have gaps between its marks, so its centre is a mean and needn't be a level. Weight in a distant band can pull a mark far out, and the centre too.", "Densities of states are of both spins, and are converged to about 5%, except beside narrow peaks and in dips. Those at the Fermi level are averaged over about 0.1 eV, so beside a steep edge they take in its tail.", "The rest of the states lies in shells that aren't named, such as most elements' outer s, or in no orbital, as between the atoms. Most metals' empty p shells aren't projected on, so their neighbours' counts and shares take in part of that weight.", "The d shell of La is wide enough to take in part of the neighbours' states, so its weight in the filled states and at the Fermi level can be too high.", "The f shell of La is empty in the free atom, so its count is mixed in from other states, and its weight in the filled states and at the Fermi level depends much on the projection."], "values": {"filled_shells": {"La 5d": {"electrons_per_atom": 2.4, "centre_eV": null, "lower_mark_eV": null, "upper_mark_eV": -0.8}, "La 4f": {"electrons_per_atom": 0.3, "centre_eV": -2.16, "lower_mark_eV": -5.9, "upper_mark_eV": -0.3}, "Cu 3d": {"electrons_per_atom": 9.7, "centre_eV": -3.46, "lower_mark_eV": -5.0, "upper_mark_eV": -2.1}, "P 3p": {"electrons_per_atom": 3.9, "centre_eV": -4.52, "lower_mark_eV": -7.0, "upper_mark_eV": -1.1}}, "states_at_the_fermi_level_per_eV_per_atom": 0.14, "mean_states_per_eV_per_atom_in_ranges_from_the_fermi_level": {"−1.5 to 0 eV": 0.35, "−0.3 to 0 eV": 0.21, "0 to 0.3 eV": 0.12, "0 to 1.5 eV": 0.27}, "shares_at_the_fermi_level_percent": {"P 3p": 40, "Cu 3d": 22, "La 5d": 17, "La 4f": 7, "the rest": 14}, "states_at_the_fermi_level_per_eV_per_atom_of_its_element": {"La 5d": 0.19, "La 4f": 0.075, "Cu 3d": 0.064, "P 3p": 0.15}}, "structure": {"origin_choice": 2, "cell": {"a": 5.799, "c": 7.311}, "sites": [["La", "2c", 0.25, 0.25, 0.025], ["Cu", "8j", 0.0228, 0.0228, 0.6725], ["P", "2c", 0.25, 0.25, 0.4703], ["P", "4f", 0.75, 0.25, 0.1562]], "relaxed_in": "r²SCAN", "starting_structure": "a measured one from the Crystallography Open Database"}, "ground_state": {"method": "r²SCAN", "program": "our DFT code", "energy_above_hull_meV_per_atom": 11, "magnetic_order": "none"}, "notes_on_the_results": {"notes": ["Part of La 5d lies far down, among the s bands, which pull its lower mark down to −10.4 eV, and can pull its centre too, which comes out at −3.87 eV, so neither is given as a value.", "Within 1.5 eV of the Fermi level the density of states, per eV and atom and averaged over about 0.1 eV, is highest (0.77) at +1.30 eV. Within 1.5 eV of the Fermi level it is lowest (0.094) at +0.55 eV."]}, "run_times": {"this_property": ["Our DFT code, r²SCAN single point with density of states (16 atoms, 180 k-points, 1,296-point k-mesh for the density of states): 22 s on 16 vCPUs (AMD EPYC)."]}}